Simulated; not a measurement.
{"formula": "Ce4AmN5", "space_group": "I4/mmm", "property": "orbital make-up of the electronic states", "method": {"name": "r²SCAN, with Löwdin's projections of the states", "program": "our DFT code", "known_error": "In our tests on 61 crystals, our DFT code and VASP agreed within 0.05 eV on a centre and 1 point on a share nine times in ten, but another choice of orbitals often changes a share by 10 to 60% of itself, and typically moves a centre by 0.1 eV, or by 0.3 for an early metal's d and 0.7 for a metal's p."}, "notes": ["Our DFT code projects the states on free atoms' orbitals, made orthogonal by Löwdin's method, and our own script averages over energy, so counts and shares are approximate.", "A shell's centre is the mean energy of the middle 80% of its filled states, over all its element's atoms, and its marks are the means around their 10% and 90% points. Its count includes its share of the bonds, so a formally empty shell has one too.", "What a shell has below the lowest energy that is counted, as in the 2s bands of N, O and F, is left out, so its count can be short.", "Energies are from the Fermi level, and states are counted down to −12 eV. A shell may have gaps between its marks, so its centre is a mean and needn't be a level. Weight in a distant band can pull a mark far out, and the centre too.", "In reality the 5f states of Am are much changed by spin–orbit coupling and by correlation, which are left out, so their figures are only a rough guide.", "Densities of states are of both spins, and are converged to about 5%, except beside narrow peaks and in dips. Those at the Fermi level are averaged over about 0.1 eV, so beside a steep edge they take in its tail.", "The rest of the states lies in shells that aren't named, such as most elements' outer s, or in no orbital, as between the atoms. Most metals' empty p shells aren't projected on, so their neighbours' counts and shares take in part of that weight.", "The d shells of Ce and Am are wide enough to take in part of the neighbours' states, so their weight in the filled states and at the Fermi level can be too high.", "These states are calculated without spin–orbit coupling, which would split Ce 4f.", "The remaining notes are on the crystal's structure and ground state.", "Nearly all the compounds of Am from which the hull is built are copies of like elements' compounds, so a missing competing phase is likelier than usual.", "r²SCAN leaves the 4f electron of trivalent Ce at the Fermi level, which can make an insulator a metal. A partly filled 4f shell has several states in r²SCAN, and a calculation can end in one that is up to 0.1 eV per atom above the lowest.", "A partly filled 5f shell has several states in r²SCAN, and a calculation can end in one that is up to 0.1 eV per atom above the lowest, with another gap and another ranking of the magnetic orders. In our tests, r²SCAN's volumes for metals with moments on americium ran from 4 to 15% too large. In our tests against measurement, r²SCAN bound trivalent americium too weakly, by about 0.8 eV for each Am atom, and tetravalent by 0.4. So it can make americium divalent where it really isn't.", "The ground state's moments on americium are the spins alone, without the orbital moments that spin–orbit coupling brings. In trivalent americium, the usual kind, the orbital moment cancels the spin, so americium may really have no moment.", "DFT can miss strong correlation in the 5f bands of americium, so the real states at the Fermi level may be quite different.", "r²SCAN can give a metal moments that are too large, or that the real one lacks, and can choose the wrong order."], "caution": "The crystal's structure or ground state is in some doubt; see the notes after the results.", "values": {"filled_shells": {"Ce 5d": {"electrons_per_atom": 1.6, "centre_eV": -2.75, "lower_mark_eV": -4.0, "upper_mark_eV": -0.6}, "Ce 4f": {"electrons_per_atom": 1.0, "centre_eV": -1.06, "lower_mark_eV": -3.1, "upper_mark_eV": -0.1}, "Am 6d": {"electrons_per_atom": 1.4, "centre_eV": -2.64, "lower_mark_eV": -4.1, "upper_mark_eV": -0.7}, "Am 5f": {"electrons_per_atom": 6.4, "centre_eV": -0.68, "lower_mark_eV": -1.8, "upper_mark_eV": -0.3}, "N 2p": {"electrons_per_atom": 3.9, "centre_eV": -2.85, "lower_mark_eV": -3.9, "upper_mark_eV": -1.9}}, "states_at_the_fermi_level_per_eV_per_atom": 0.82, "mean_states_per_eV_per_atom_in_ranges_from_the_fermi_level": {"−1.5 to 0 eV": 0.69, "−0.3 to 0 eV": 0.93, "0 to 0.3 eV": 0.86, "0 to 1.5 eV": 3.12}, "shares_at_the_fermi_level_percent": {"Ce 4f": 68, "Ce 5d": 13, "Am 5f": 13, "Am 6d": 2, "N 2p": 2, "the rest": 1}, "states_at_the_fermi_level_per_eV_per_atom_of_its_element": {"Ce 5d": 0.27, "Ce 4f": 1.4, "Am 6d": 0.19, "Am 5f": 1.07, "N 2p": 0.038}}, "structure": {"cell": {"a": 3.581, "c": 25.331}, "sites": [["Ce", "4e", 0, 0, 0.1995], ["Ce", "4e", 0, 0, 0.4015], ["Am", "2a", 0, 0, 0], ["N", "2b", 0, 0, 0.5], ["N", "4e", 0, 0, 0.1011], ["N", "4e", 0, 0, 0.3008]], "relaxed_in": "r²SCAN", "starting_structure": "a guess, made by putting other elements into another crystal's structure, with its cell estimated from like compounds, by learned potentials and a fit to DFT's volumes"}, "ground_state": {"method": "r²SCAN", "program": "our DFT code", "energy_above_hull_meV_per_atom": 2, "magnetic_order": "ferromagnetic", "kind_of_order_is_decided_in_this_method": false}, "notes_on_the_results": {"notes": ["Within 1.5 eV of the Fermi level the density of states, per eV and atom and averaged over about 0.1 eV, is highest (5.06) at +0.85 eV. Within 1.5 eV of the Fermi level it is lowest (0.10) at −1.25 eV.", "The remaining notes are on the crystal's structure and ground state.", "The magnetic order is undecided, since the lowest states are too close to rank with confidence."]}, "run_times": {"this_property": ["Our DFT code, r²SCAN single point with density of states (10 atoms, 10×10×10 k-mesh, 19×19×19 k-mesh for the density of states, spin-polarised): 4.0 min on 16 vCPUs (Intel Xeon)."]}}